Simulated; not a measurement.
{"formula": "LaY14In", "space_group": "Amm2", "property": "magnetic ground state among collinear orders", "method": {"name": "r²SCAN", "program": "dft", "known_error": "On metals with no moment on V to Ni or in an f shell in our tests, it told rightly whether a magnet has a net moment or is an antiferromagnet in 4 of 7, gave moments to 7 of 18 that have no magnetic order, and made weak magnets' moments several times too large. Its competing phases and elements may have used any of our builds. Put on one zero, their energies agreed within 0.13 meV per atom in nine of ten, but about one magnetic run in fifty ended in another state."}, "notes": ["The moments are spins alone, and a site's is that within a sphere whose radius is about 0.4 of its atom's shortest bond.", "A label such as Y1 counts that element's sites, in the structure's order.", "The polarisation is averaged over about 0.1 eV.", "r²SCAN can give a metal moments that are too large, or that the real one lacks, and can choose the wrong order."], "caution": "Some of these results are doubtful; see the notes after them.", "structure": {"cell": {"a": 11.061, "b": 8.518, "c": 11.144}, "sites": [["La", "2a", 0, 0, 0], ["Y", "2b", 0.5, 0, -0.0326], ["Y", "2b", 0.5, 0, 0.4139], ["Y", "4c", 0.2751, 0, 0.1952], ["Y", "4c", 0.222, 0, 0.7583], ["Y", "4d", 0, 0.2921, 0.7608], ["Y", "4e", 0.5, 0.2027, 0.6948], ["Y", "8f", 0.2446, 0.2058, 0.4775], ["In", "2a", 0, 0, 0.5411]], "relaxed_in": "r²SCAN", "starting_structure": "a calculated one from the Alexandria database"}, "values": {"magnetic_order": "ferrimagnetic", "kind_of_order_is_decided_in_this_method": false, "net_moment_μB_per_formula_unit": 1.03, "magnetisation_T": 0.023, "site_moments_μB": {"Y1": 0.12, "Y2": 0.1, "Y3": 0.37, "Y4": -0.33, "Y5": -0.12, "Y6": 0.28, "In": 0.05}, "spin_polarisation_at_fermi_level_percent": 2, "list_of_orders": [{"order": "spins opposed in all of the Y3–Y4 pairs at 4.34 Å, none of the Y4–Y4 pairs at 4.91 Å and none of the Y3–Y3 pairs at 4.97 Å (0.4 μB on only 2/7 of the Y)", "energy_meV_per_magnetic_atom": -0.3}, {"order": "spins opposed in all of the Y3–Y5 pairs at 3.59 Å, all of the Y4–Y6 pairs at 3.59 Å, all of the Y3–Y4 pairs at 4.34 Å, none of the Y4–Y4 pairs at 4.91 Å and none of the Y3–Y3 pairs at 4.97 Å", "energy_meV_per_magnetic_atom": 0}, {"order": "spins opposed in all of the Y3–Y5 pairs at 3.59 Å, all of the Y3–Y4 pairs at 4.34 Å, none of the Y4–Y4 pairs at 4.91 Å and none of the Y3–Y3 pairs at 4.97 Å", "energy_meV_per_magnetic_atom": 0.7}, {"order": "spins opposed in all of the Y2–Y7 pairs at 3.41 Å, all of the Y3–Y4 pairs at 4.34 Å, all of the Y4–Y4 pairs at 4.91 Å and none of the Y3–Y3 pairs at 4.97 Å", "energy_meV_per_magnetic_atom": 23}]}, "ground_state": {"method": "r²SCAN", "program": "dft", "energy_above_hull_meV_per_atom": 66}, "notes_on_the_results": {"notes": ["A second start reached a lower form with another magnetic state, so the kind of order isn't decided.", "By their coarse meshes of k-points, the list's energies can be several meV off.", "The crystal's relaxation moved far from the starting structure.", "Started from a learned potential's guess instead, DFT relaxes the crystal into another form, with space group Amm2 and 32.67 Å³ per atom, which is 32 meV per atom lower, and which the energy above the hull doesn't count. That form is antiferromagnetic, with moments of up to 0.53 μB within atomic spheres.", "The magnetic order is undecided, since the runs disagree on how the lowest states rank. One of them has a net moment of 0.4 μB per formula unit, and the values are for another. Spins are parallel out to 3.55 Å, and opposed in all of the Y4–Y6 pairs at 3.60 Å and in all of the Y3–Y4 pairs at 4.36 Å.", "This is the lowest state found from 57 collinear starts. The list's distances and energies, per magnetic atom, are from rougher runs with fewer k-points, on the structure relaxed from parallel spins. The order that ends lowest has all of Y4–Y6 at 3.59 Å, all of Y3–Y4 at 4.34 Å, none of Y4–Y4 at 4.91 Å and none of Y3–Y3 at 4.97 Å opposed. With the two compared states relaxed and with the full k-points, the lowest of them no longer lies lower. Some spins of a parallel start turned over by themselves, so there is no relaxed parallel state to compare with. One of the rougher runs did end with its spins parallel, at +14.0 on the list's scale. The list leaves out further states, from +4.2 up. The atoms that count as magnetic here are 3/7 of the Y."]}}